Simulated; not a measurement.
{"step": "SiH2Cl2* → SiH2Cl* + Cl*", "covered_by": "Cl*, 12 in the cell, or 8.9 a nm²", "face": "Mo₃Si(110)", "about": "Part of a network of reactions for the thermal atomic layer deposition of Mo3Si on itself. The slab was cut from the crystal at rev-vdW-DF2's lattice (a = 4.891 Å), and is 6.7 Å thick, with its lowest 44% of atoms held and Si outermost. In rev-vdW-DF2 it had the lowest surface energy of 15 endings of 5 low-index faces that aren't polar, each in its smallest cell, at chemical potentials midway between those of the film's equilibria with its two neighbouring solids. In rev-vdW-DF2's tests of this slab with Cl, CO and an adatom, a finer k-mesh than the energies' moved an energy of adsorption by up to 0.008 eV (0.5%), a wider cell (where the site was the same) by 0.005 eV (0.3%), and more held layers by 0.05 eV (3.1%), where the percentages are of those energies' mean size.", "method": "Plane-wave PAW DFT in our DFT code. rev-vdW-DF2 made the structures and vibrations, from starts that learned potentials proposed, and r²SCAN+rVV10, optB88-vdW and RPBE are single points on those structures. optB88-vdW is close kin to rev-vdW-DF2, so their agreement shows little. RPBE has no dispersion, so it binds large fragments too weakly, to the slab and to each other. A star marks what is adsorbed. Energies are electronic, with no zero-point energy unless they say so. PET-MAD ran with D3 dispersion. The slab is Mo48Si24, with its lowest 32 atoms held, in a cell of 1.35 nm² by 22.5 Å, with a dipole correction. Its k-mesh is 2×2 shifted for structures and 3×3 shifted for energies, which are extrapolated from a Gaussian smearing of 0.2 eV. Each energy had a search for lower electronic states. rev-vdW-DF2's also tested for a magnet, and the other methods have spin only where it found one. In a bond or a structure the slab's atoms are marked (s) and the layer's (l), and z is from the slab's highest atom under the layer alone. Atoms count as bonded within 1.22 times the sum of their covalent radii plus 0.1 Å, and hollows of different stacking aren't told apart. Wavenumbers are with the slab held still, so by the reduced mass the stretch of a bond to one of its atoms is too low, by up to about half where that atom is much the lighter. The layer is held still too, so the stretch of a heavy atom's bond to one of its light atoms can be several times too low. The layer's copies are spectators, and whatever the equation names is added to them. Every structure has that same count, which stay whole on the slab but are arranged anew, and its energy is taken against the layer alone, as its own search arranged it, which needn't be the lowest way. What is added can squeeze the spectators into the rest of a small cell, which can cost more than on a wide face at this coverage. Only a metal atom that is added, bare or in a complex, may bond to spectators, and not if one of its ligands is their like. Any other bond to one counts as another species, and so as another step. Whether such a layer would form, or last at a process's temperature, isn't tested here. Each reactant and product is at its lowest found, in a cell of its own with the whole layer. But SiH2Cl2* was sought by landing the free molecule, so a lower form may lie behind a barrier. A path may pass through such a form, and the values still count from the given one.", "the_layer_alone_in_rev-vdW-DF2": {"copies_by_their_bonds": {"Cl to 1 Mo": 4, "Cl to 1 Si": 4, "Cl to 1 Mo and 1 Si": 4}}, "search": "The learned potential PET-MAD began 18 scans and 40 guesses with the bonds half made, tried tops in 64 further arrangements of the spectators, and refined the lowest. DFT tried 2 of its lowest paths, and a lower one may exist. Moves between sites, of the spectators too, are taken to be faster than the step.", "known_errors": ["Against 15 barriers of small molecules on Ru, Rh, Ir and NiAl, derived from measurements (three are those of functionals that match molecular beams, one of them RPBE), the mean absolute error was 0.41 eV (46% of the mean size) in rev-vdW-DF2, 0.50 (55%) in r²SCAN+rVV10, 0.35 (39%) in optB88-vdW and 0.16 (18%) in RPBE. On average rev-vdW-DF2 put the 7 from the gas 0.56 eV (77%) too low, the 5 splittings on the surface 0.29 eV (31%) too low and the 3 recombinations 0.28 eV (22%) too high. In rev-vdW-DF2, 29 differences between them of over 0.2 eV (0.87 on average) were 58% off, and 86% had the right sign. So rev-vdW-DF2 missed our pass mark (0.2 eV and 25%, with differences under 50% off and 85% right in sign). RPBE met it. Trends between faces are barely tested. No measured case had a halogen, a precursor or a large ligand, or was on Mo or a silicide.", "That check is of clean faces. Among spectators only two values were checked, water's binding among O on Ru and CO's barrier to burning among O on Rh (with 0.44 of a layer, against the measured 0.5), and the mean absolute error was 0.18 eV (20% of the mean size) in rev-vdW-DF2, 0.33 (37%) in r²SCAN+rVV10, 0.18 (21%) in optB88-vdW and 0.27 (30%) in RPBE. These are too few for a pass.", "A lower arrangement may exist. A fragment that is no step's reactant has seldom had such a start.", "Of 161 random states and tops on covered faces, a search twice as long from another seed found one lower by over 0.1 eV for 29 (18%), by 1.12 eV at most, and only a higher one for 25. It found one for 1 of the 2 that had none.", "In 14 random cases with no spin in the narrower cells, VASP's r²SCAN+rVV10 gave the saddles' heights over their two ends within 0.008 eV of this program's on average (1.0% of their mean size), and 0.04 eV at worst."], "outcome": "The top is a saddle that was converged on DFT's forces, with a negative curvature along its mode. DFT relaxations from its two sides gave the structures before and after it. Those could stop at 0.05 eV/Å, so either may be a shelf and no true minimum. It's the highest point of a path of several stages, not all of which DFT followed. This stage only stretches the bond past its limit, and the step then ends over a later saddle, 0.01 eV lower in rev-vdW-DF2.", "top_above_the_reactants_eV": {"covered": {"rev-vdW-DF2": 2.96, "r²SCAN+rVV10": 3.22, "optB88-vdW": 3.14, "RPBE": 4.31, "range": "1.35 eV, 40% of their mean size (0.26 eV without RPBE)"}, "clean": {"rev-vdW-DF2": 0.31, "r²SCAN+rVV10": 0.32, "optB88-vdW": 0.33, "RPBE": 0.35}}, "top_above_the_free_molecule_eV": {"covered": {"rev-vdW-DF2": 2.68, "r²SCAN+rVV10": 2.84, "optB88-vdW": 2.78, "RPBE": 4.42, "range": "1.74 eV, 55% of their mean size (0.16 eV without RPBE)", "signs": "agree"}, "clean": {"rev-vdW-DF2": -1.25, "r²SCAN+rVV10": -1.35, "optB88-vdW": -1.11, "RPBE": -0.42}}, "top_above_the_products_eV": {"covered": {"rev-vdW-DF2": 1.04, "r²SCAN+rVV10": 1.16, "optB88-vdW": 1.02, "RPBE": 0.9, "range": "0.26 eV, 25% of their mean size (0.14 eV without RPBE)"}, "clean": {"rev-vdW-DF2": 0.21, "r²SCAN+rVV10": 0.09, "optB88-vdW": 0.29, "RPBE": 0.18}}, "reaction_energy_eV": {"covered": {"rev-vdW-DF2": 1.92, "r²SCAN+rVV10": 2.07, "optB88-vdW": 2.12, "RPBE": 3.41, "range": "1.49 eV, 63% of their mean size (0.20 eV without RPBE)", "signs": "agree"}, "clean": {"rev-vdW-DF2": 0.11, "r²SCAN+rVV10": 0.23, "optB88-vdW": 0.04, "RPBE": 0.17}}, "rise_of_the_top_from_the_clean_face_eV": {"rev-vdW-DF2": 3.94, "r²SCAN+rVV10": 4.19, "optB88-vdW": 3.89, "RPBE": 4.84, "range": "0.95 eV, 23% of their mean size (0.30 eV without RPBE)", "signs": "agree"}, "rates": {"about": "By transition-state theory, at kT/h over the highest in free energy of the top and the two sides, with no tunnelling, diffusion or count of equivalent paths. Where two fragments meet, a constant is per site, and is to be multiplied by both coverages. The adsorbate's atoms vibrate harmonically on a rigid slab, with imaginary modes and those under 50 cm⁻¹ raised to that, which understates the entropy of what is loosely bound. They leave out the layer's own vibrations and the entropy of its arrangements.", "°C": [200, 300, 400], "forward": {"rev-vdW-DF2_zero_point_change_to_the_top_eV": -0.02, "rev-vdW-DF2_prefactor_over_the_top_at_300_°C_per_s": "1.2e+11", "log10_rate_constant_per_s": {"rev-vdW-DF2": [-20.3, -14.8, -11.0], "r²SCAN+rVV10": [-23.0, -17.1, -12.9], "optB88-vdW": [-22.1, -16.3, -12.2], "RPBE": [-34.6, -26.7, -21.0], "range": [14.3, 11.9, 10.0], "range_without_RPBE": [2.7, 2.3, 1.9]}}, "backward": {"rev-vdW-DF2_zero_point_change_to_the_top_eV": -0.03, "rev-vdW-DF2_prefactor_over_the_top_at_300_°C_per_s": "1.2e+13", "log10_rate_constant_per_s": {"rev-vdW-DF2": [2.2, 4.1, 5.5], "r²SCAN+rVV10": [1.0, 3.2, 4.7], "optB88-vdW": [2.5, 4.4, 5.7], "RPBE": [3.8, 5.4, 6.6], "range": [2.8, 2.2, 1.9], "range_without_RPBE": [1.5, 1.2, 1.0]}}, "from_the_gas": {"about": "Of an ideal gas that is trapped at every collision, and then either leaves or takes this step, on 15 sites a nm². It assumes a free way to where the path begins, which may be a ready hole in the layer, so the real chance may be orders of magnitude lower.", "collisions_per_site_and_s_at_10_Pa": [8000.0, 7300.0, 6700.0], "log10_chance_per_collision_if_the_way_in_is_free": {"rev-vdW-DF2": [-33.5, -28.4, -24.7], "r²SCAN+rVV10": [-35.1, -29.7, -25.8], "optB88-vdW": [-34.6, -29.2, -25.4], "RPBE": [-52.1, -43.6, -37.7], "range": [18.6, 15.2, 13.0], "range_without_RPBE": [1.6, 1.3, 1.1]}}}, "in_rev-vdW-DF2": {"apart": {"SiH2Cl2*": "it lies clear of the slab", "Cl*": "Cl to 1 Mo", "SiH2Cl*": "Si to 1 Si"}, "along_the_path": {"before": {"eV_against_the_top_on_the_structures_mesh": -2.01, "parting_Cl1–Si2_Å": 2.13, "bonded": "Cl to 1 Mo"}, "top": {"eV_against_the_top_on_the_structures_mesh": 0.0, "parting_Cl1–Si2_Å": 2.53, "bonded": "Cl to 1 Mo and 1 Si"}, "after": {"eV_against_the_top_on_the_structures_mesh": -0.39, "parting_Cl1–Si2_Å": 2.92, "bonded": "Cl to 2 Mo and 1 Si; Si to 1 Mo"}}, "at_the_top": {"bonds_to_the_slab_Å": {"Cl1–Si(s)": [2.21], "Cl1–Mo(s)": [2.83]}, "own_bonds_Å": {"Cl1–Si2": 2.53, "Si2–H3": 1.48, "Si2–H4": 1.48, "Si2–Cl5": 2.06}, "bader_charge_e": -0.34, "bader_charges_e": {"Cl1": -0.66, "Si2": 2.23, "H3": -0.61, "H4": -0.58, "Cl5": -0.72}, "work_function_eV": {"the_layer_alone": 5.84, "with_it": 5.52}, "wavenumbers_cm-1": "175i 71 97 110 116 159 171 225 461 519 673 754 908 2165 2224", "to_the_nearest_spectators_Å": ["H4–Cl(l) 2.59", "Cl1–Cl(l) 3.14", "Si2–Cl(l) 3.14"], "structure_Å": "Cl1 0.00 0.00 1.47; Si2 -2.13 -0.53 2.73; H3 -1.60 0.62 3.49; H4 -3.61 -0.63 2.76; Cl5 -1.32 -2.17 3.68; Mo(s) -1.85 -0.48 -0.60; Si(s) 0.67 -1.36 -0.14; Cl(l) -5.25 0.65 1.22; Cl(l) 1.67 -2.65 1.48; Cl(l) -2.94 2.42 2.03"}}, "notes": ["SiH2Cl2* is bound differently on the clean face (Si to 2 Mo and 2 Si; H to 1 Mo (×2)), so the two faces' values are of unlike states.", "The two faces' tops are bound in unlike ways, so their difference includes a change of path.", "In RPBE the reactant lies above the free molecule at this structure, so barriers and rates from that state mean little there."], "doubts": ["Some of these results are doubtful; see the notes after them."], "notes_on_the_results": {"doubts": ["On PET-MAD 11 of 56 starts of SiH2Cl2* broke up, so it may split where it reaches the slab, as most of those starts put it in a ready hole in the layer. Its state is only the lowest that stayed whole.", "In rev-vdW-DF2 2 of 3 starts of SiH2Cl2* on the clean face didn't stay as they were. The lowest of those became SiHCl2* + H*, 0.31 eV above the given state, which may be short-lived."]}, "run_times": ["a search for a fragment's layers with the learned potential PET-MAD (92 atoms): 3,029 s on 16 vCPUs (AMD EPYC).", "anneals by molecular dynamics, and relaxations with a learned potential, and not DFT (84 atoms): 100 s on one shared H100.", "relaxations with a learned potential, and not DFT (84 atoms): 2 s on one shared H100.", "rev-vdW-DF2 relaxation of a slab in our DFT code, 5 runs (84 atoms): 75 to 161 s each on 16 vCPUs (AMD EPYC).", "rev-vdW-DF2 single point on a slab in our DFT code, with a search for lower electronic states, 3 runs (84 to 89 atoms): 25 to 271 s each on 16 vCPUs (AMD EPYC).", "a search for a fragment's poses with the learned potential PET-MAD (77 atoms): 263 s on 16 vCPUs (AMD EPYC).", "a search for a step's saddles with the learned potential PET-MAD, 2 runs (77 to 89 atoms): 544 to 2,068 s each on 16 vCPUs (AMD EPYC).", "a search for a fragment's poses among spectators with the learned potential PET-MAD (89 atoms): 552 s on 16 vCPUs (AMD EPYC).", "rev-vdW-DF2 search for a saddle and its ends in our DFT code, with the learned potential PET-MAD choosing the steps, 3 runs (89 atoms): 671 to 3,051 s each on 16 vCPUs (Intel Xeon).", "r²SCAN+rVV10 single point on a slab in our DFT code, with a search for lower electronic states, 2 runs (84 to 89 atoms): 113 to 475 s each on 16 vCPUs (AMD EPYC, Intel Xeon).", "optB88-vdW single point on a slab in our DFT code, with a search for lower electronic states, 2 runs (84 to 89 atoms): 48 to 52 s each on 16 vCPUs (AMD EPYC).", "RPBE single point on a slab in our DFT code, with a search for lower electronic states, 2 runs (84 to 89 atoms): 30 to 41 s each on 16 vCPUs (AMD EPYC).", "rev-vdW-DF2 force constants of an adsorbate by finite differences in our DFT code (89 atoms): 431 s on 16 vCPUs (AMD EPYC)."]}